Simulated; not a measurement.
{"formula": "NaBa3Sm3Si6O20", "space_group": "Ama2", "property": "effective masses", "method": {"name": "r²SCAN without spin–orbit coupling or phonons, as the bare bands' conductivity masses, averaged over each edge's carriers at 300 K", "program": "Our DFT code and BoltzTraP2 26.3.1"}, "notes": ["A carrier's mass is the harmonic mean over directions.", "The distance to the next band is the least at one k-point, among the states within 0.1 eV of the edge.", "A density-of-states mass gives the effective density of states at 300 K, and can lie under the conductivity mass where a band isn't parabolic.", "Real 4f levels, which are left out, can lie within the gap, and then take the place of a band edge.", "Values are capped at 50 mₑ. A heavier mass is only rough, and the interpolation's noise can make it far too light.", "Coordinates of k are in the reciprocal axes of the conventional cell.", "The remaining notes are on the crystal's structure and ground state.", "Sm is calculated as trivalent, with its 4f electrons held in the core, so their moment and levels are left out. Its PAW file is pslibrary's, regenerated with an added f projector that was set by agreement with VASP.", "Sm's empty 4f level may really lie below the conduction band, and narrow the gap.", "The gap in r²SCAN is usually too narrow, unless a real 4f level lies inside it."], "caution": "Some of these results are doubtful; see the notes after them.", "values": {"electron_mass_mₑ": 0.51, "electron_masses_by_direction_mₑ": {"along b": 0.51, "along c": 0.51, "along a": 0.53}, "electron_density_of_states_mass_mₑ": 0.5, "effective_density_of_conduction_states_at_300_K_per_cm3": 9e+18, "conduction_bottom_at": "Γ", "distance_to_the_next_conduction_band_eV": 0.41, "hole_mass_mₑ": 15, "hole_masses_by_direction_mₑ": {"along c": 5.4, "along a": "over 50", "along b": "over 50"}, "hole_density_of_states_mass_mₑ": 11, "effective_density_of_valence_states_at_300_K_per_cm3": 9.1e+20, "valence_top_at": "near k = (0, 0, 0.44)", "distance_to_the_next_valence_band_eV": 0.0}, "structure": {"cell": {"a": 14.8, "b": 24.03, "c": 5.562}, "sites": [["Na", "4b", 0.25, 0.1117, -0.0003], ["Ba", "4b", 0.25, 0.4175, 0.0736], ["Ba", "8c", 0.1135, 0.2565, 0.0738], ["Sm", "4a", 0, 0, 0.6516], ["Sm", "8c", 0.0313, 0.3895, 0.6474], ["Si", "4b", 0.25, 0.1888, 0.5505], ["Si", "4b", 0.25, 0.319, 0.6058], ["Si", "8c", 0.0573, 0.1513, 0.608], ["Si", "8c", 0.1404, 0.4994, 0.5842], ["O", "4b", 0.25, 0.0144, 0.0871], ["O", "4b", 0.25, 0.1894, 0.2657], ["O", "4b", 0.25, 0.2507, 0.6795], ["O", "4b", 0.25, 0.3226, 0.3175], ["O", "8c", 0.0022, 0.1729, 0.8411], ["O", "8c", 0.0324, 0.1894, 0.3762], ["O", "8c", 0.0328, 0.0892, 0.5209], ["O", "8c", 0.0852, 0.0535, -0.0033], ["O", "8c", 0.1093, 0.4735, 0.8402], ["O", "8c", 0.1183, 0.4511, 0.3845], ["O", "8c", 0.1624, 0.344, 0.7451], ["O", "8c", 0.1653, 0.1568, 0.6798]], "relaxed_in": "r²SCAN", "starting_structure": "a calculated one from the Materials Project"}, "ground_state": {"method": "r²SCAN", "program": "our DFT code", "energy_above_hull_meV_per_atom": 0, "magnetic_order_without_4f_moments": "none"}, "notes_on_the_results": {"notes": ["Holes, whose edge lies at a point near k = (0, 0, 0.44): 5.37 mₑ along c, 120 along a and 260 along b, with a harmonic mean of 15.1. Their density-of-states mass, with all bands and valleys, is 11.0 mₑ. At the edge's own wavevector, the next band lies 0.02 eV lower. Among the states within 0.1 eV of the edge, that vertical distance falls to zero."], "on_the_method": {"known_error": "We have no test on bands as narrow as its holes', whose masses depend strongly on the functional, and whose real carriers often hop as small polarons."}}, "run_times": {"this_property": ["Our DFT code, r²SCAN single point with band energies, 7 runs (66 atoms, 10 k-points): from 14 s (bands at 1 k-point) to 7.1 min (bands at 320 k-points) on 16 vCPUs, summing to 20 min.", "BoltzTraP2, band interpolation and Boltzmann transport (66 atoms, 20 bands, 227 irreducible k-points): 11 s on 4 vCPUs (AMD EPYC).", "Together these used 5.5 vCPU-hours."]}}